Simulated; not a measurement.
{"formula": "BiCdO2Cl", "space_group": "P2_1/m", "property": "an insulator's quasiparticle gap, as photoemission measures it", "method": {"name": "G₀W₀, starting from the crystal as relaxed in r²SCAN+rVV10", "program": "dft", "settings": {"start": "r²SCAN"}, "as_run": ["G₀W₀ from r²SCAN, by the DFT code, on the structure that r²SCAN+rVV10 relaxed in the DFT code, with the screening's full dependence on frequency and without spin–orbit coupling or phonons."], "by_quantity": ["band gap, least direct gap: G₀W₀ from r²SCAN"], "in_general": "One step of many-body perturbation theory corrects a starting functional's band edges for screened exchange and correlation. Excitons, phonons and spin–orbit coupling, which usually lower absorption edges, are left out. Started from r²SCAN it averaged 0.1 eV above 24 simple solids' measured gaps, and started from HSE06 0.3, scattering by 0.2. From r²SCAN, shallow filled d levels left gaps too narrow, by 1.4 eV in CuCl and 0.5 in ZnO, probably partly because our basis is incomplete. The DFT code calculates the quasiparticle levels. Our own scripts extrapolate them in plane waves and k-points, interpolate the corrections onto the crystal's denser bands, and for heavy atoms may estimate spin–orbit coupling from its effect in r²SCAN."}, "notes": ["G₀W₀ from r²SCAN, by the DFT code, on the structure that r²SCAN+rVV10 relaxed in the DFT code, with the screening's full dependence on frequency and without spin–orbit coupling or phonons."], "caution": "Some of these results are doubtful; see the notes after them.", "values": {"band_gap_by_G₀W₀_from_r²SCAN_in_eV": 4.66, "least_direct_gap_by_G₀W₀_from_r²SCAN_in_eV": 4.73, "excess_of_the_least_direct_gap_over_the_band_gap_by_G₀W₀_from_r²SCAN_in_eV": 0.07}, "structure": {"cell": {"a": 6.035, "b": 4.132, "c": 7.586, "beta": 101.66}, "sites": [["Bi", "2e", 0.193, 0.25, 0.406], ["Cd", "2e", 0.1616, 0.25, 0.9083], ["O", "2e", 0.956, 0.25, 0.5921], ["O", "2e", 0.9876, 0.25, 0.1467], ["Cl", "2e", 0.5448, 0.25, 0.8171]], "relaxed_in": "r²SCAN+rVV10", "starting_structure": "a measured one from the Crystallography Open Database"}, "notes_on_the_results": {"notes": ["Band gap by G₀W₀: 4.66 eV, indirect, from a point near k = (0.15, 0, 0.25) to the zone-boundary point k = (0, 0, 0.5). At their nearest, the two edges' k-points lie 0.24 Å⁻¹ apart. The least direct gap is 4.73 eV, at the zone-boundary point k = (0, 0, 0.5). Here k is in the reciprocal axes of the conventional cell.", "In r²SCAN without rVV10, G₀W₀'s two edge states lie 3.52 eV apart. With bare exact exchange in place of r²SCAN's exchange and correlation they would lie 10.8 eV apart, so screening takes back 6.1 eV. The quasiparticles' weights Z are 0.77 at the top and 0.82 at the bottom.", "Convergence: 24 k-points, with the screening and the empty bands cut off at 100 eV, give an unconverged 4.41 eV. Extrapolating the mesh, from 16 and 24 points, changes that by −0.02 eV. Extrapolating the basis, by runs with harder PAW files and cutoffs of up to 260 eV on a coarser mesh, and by a remainder that is fitted to higher cutoffs in small cells, changes it by +0.27 eV. An edge lies between the mesh's points, where the correction is interpolated. The numerical error is about ±0.08 eV, mostly from the basis."], "on_the_method": {"caveats": ["An edge lies between the mesh's points, where the correction is interpolated. The numerical error is about ±0.08 eV, mostly from the basis."], "uncertainty_of_the_calculation": {"band gap": "0.08 eV"}}}, "run_times": {"this_calculation": ["G₀W₀@r²SCAN quasiparticle energies with their ground state, 5 runs (10 atoms): from 9 s (4 k-points, 475 bands, 100 eV screening cutoff) to 36 s (4 k-points, 954 bands, 165 eV screening cutoff) on 4 vCPUs, summing to 1.9 min.", "G₀W₀@r²SCAN quasiparticle energies with their ground state (10 atoms, 4 k-points, 1,826 bands, 260 eV screening cutoff): 29 s on 16 vCPUs (AMD EPYC).", "r²SCAN+rVV10 single point with band energies, 2 runs (10 atoms, 48 k-points): 6 s (bands at 2 k-points) and 8 s (bands at 10 k-points) on 4 vCPUs (Intel Xeon).", "r²SCAN single point, 2 runs (10 atoms): 11 s (48 k-points) and 17 s (200 k-points) on 4 vCPUs.", "r²SCAN single point with band energies (10 atoms, 48 k-points, bands at 121 k-points): 5 s on 16 vCPUs (AMD EPYC).", "r²SCAN single point with band energies, 2 runs (10 atoms, 48 k-points): 6 s (bands at 1 k-point) and 9 s (bands at 41 k-points) on 4 vCPUs (Intel Xeon).", "r²SCAN+SOC single point with band energies (10 atoms, 48 k-points, with a search for the band edges over many further k-points): 8 s on 16 vCPUs (AMD EPYC).", "Together these used 23 vCPU-minutes."]}}